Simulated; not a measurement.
{"formula": "Nb4ZnGe", "space_group": "P4/mcc", "property": "plasma frequency and Fermi velocity", "method": {"name": "r²SCAN", "program": "The DFT code and BoltzTraP2 26.3.1", "known_error": "In our tests on 28 metals, its plasma frequencies missed the measured ones by 13% in the median and were mostly too high, most of all in the magnets Fe and FeSn, at 1.7 and 2.6 times the measured."}, "notes": ["BoltzTraP2 interpolated the bands from 270 irreducible k-points. The sums over the Fermi surface are at 300 K, without spin–orbit coupling. The plasma frequency is Drude's, unscreened. All electrons are taken to have one mean free path λ, which isn't calculated. Correlations that make electrons heavier are left out."], "values": {"plasma_frequency_eV": 3.5, "rms_fermi_velocity_1e5_m_per_s": 3.74, "resistivity_times_mean_free_path_1e-16_ohm_m2": 15.7, "lowest_plasma_frequency_eV": 3.19, "highest_plasma_frequency_eV": 4.03, "resistivity_times_mean_free_path_along_best_axis_1e-16_ohm_m2": 10.9, "resistivity_times_mean_free_path_along_worst_axis_1e-16_ohm_m2": 20.2}, "structure": {"cell": {"a": 6.242, "c": 5.193}, "sites": [["Nb", "8m", 0.1555, 0.3437, 0], ["Zn", "2a", 0, 0, 0.25], ["Ge", "2c", 0.5, 0.5, 0.25]], "relaxed_in": "r²SCAN", "starting_structure": "a calculated one from the Alexandria database"}, "ground_state": {"method": "r²SCAN", "program": "dft", "energy_above_hull_meV_per_atom": 74, "magnetic_order": "none"}, "notes_on_the_results": {"notes": ["The plasma frequency is 3.19 eV in the ab plane and 4.03 along c, with a root mean square of 3.50. On their own k-mesh, these sums have 0.56 states per eV and atom at the Fermi level.", "The resistivity times λ is 20.2 × 10⁻¹⁶ Ω m² in the ab plane and 10.9 along c, with a harmonic mean of 15.7."]}, "run_times": {"this_property": ["r²SCAN single point with band energies (12 atoms, 250 k-points, bands at 48 k-points): 20 s on 4 vCPUs (AMD EPYC).", "r²SCAN single point with band energies, 4 runs (12 atoms, 250 k-points): from 10 s (bands at 112 k-points) to 19 s (bands at 320 k-points) on 16 vCPUs, summing to 60 s.", "BoltzTraP2, band interpolation and Boltzmann transport, 3 runs (12 atoms): from 3 s (7 bands, 48 irreducible k-points) to 5 s (8 bands, 270 irreducible k-points) on 4 vCPUs (AMD EPYC), summing to 11 s.", "Together these used 18 vCPU-minutes."]}}